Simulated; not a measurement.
{"formula": "CrCoGe", "space_group": "Pnma", "property": "orbital make-up of the electronic states", "method": {"name": "r²SCAN, with Löwdin's projections of the states", "program": "our DFT code", "known_error": "In our tests on 61 crystals, our DFT code and VASP agreed within 0.05 eV on a centre and 1 point on a share nine times in ten, but another choice of orbitals often changes a share by 10 to 60% of itself, and typically moves a centre by 0.1 eV, or by 0.3 for an early metal's d and 0.7 for a metal's p."}, "notes": ["Our DFT code projects the states on free atoms' orbitals, made orthogonal by Löwdin's method, and our own script averages over energy, so counts and shares are approximate.", "A shell's centre is the mean energy of the middle 80% of its filled states, over all its element's atoms, and its marks are the means around their 10% and 90% points. Its count includes its share of the bonds, so a formally empty shell has one too.", "Energies are from the valence-band top, and states are counted down to −12 eV, or −17 for Cr 3d, Ge 4s and Ge 4p. A shell may have gaps between its marks, so its centre is a mean and needn't be a level. Weight in a distant band can pull a mark far out, and the centre too.", "The shares of the highest filled and the lowest empty state are means over any states that are degenerate with them. Those within 0.3 eV can differ, since a flatter band nearby can outweigh that state.", "The rest of the states lies in shells that aren't named, such as most elements' outer s, or in no orbital, as between the atoms. Most metals' empty p shells aren't projected on, so their neighbours' counts and shares take in part of that weight.", "The remaining notes are on the crystal's structure and ground state.", "r²SCAN can choose the wrong magnetic order, or give one to a crystal that really has none."], "caution": "The crystal's structure or ground state is in some doubt; see the notes after the results.", "structure": {"cell": {"a": 5.996, "b": 3.782, "c": 6.903}, "sites": [["Cr", "4c", 0.02, 0.25, 0.188], ["Co", "4c", 0.1476, 0.25, 0.5596], ["Ge", "4c", 0.2676, 0.25, 0.8784]], "relaxed_in": "r²SCAN", "starting_structure": "a calculated one from the Open Quantum Materials Database"}, "values": {"filled_shells": {"Cr 3d": {"electrons_per_atom": 5.0, "centre_eV": -2.22, "lower_mark_eV": -4.7, "upper_mark_eV": -0.8}, "Co 3d": {"electrons_per_atom": 8.0, "centre_eV": -2.02, "lower_mark_eV": -4.0, "upper_mark_eV": -0.9}, "Ge 4s": {"electrons_per_atom": 1.4, "centre_eV": -9.73, "lower_mark_eV": -11.2, "upper_mark_eV": -5.3}, "Ge 4p": {"electrons_per_atom": 3.2, "centre_eV": -4.05, "lower_mark_eV": -6.1, "upper_mark_eV": -1.5}}, "shares_within_0.3_eV_of_the_valence_band_top_percent": {"Cr 3d": 37, "Co 3d": 36, "Ge 4p": 19, "Ge 4s": 1, "the rest": 7}, "shares_within_0.3_eV_of_the_conduction_band_bottom_percent": {"Co 3d": 50, "Cr 3d": 37, "Ge 4p": 9, "Ge 4s": 1, "the rest": 3}, "shares_of_the_highest_filled_state_percent": {"Cr 3d": 56, "Ge 4p": 26, "Co 3d": 14, "the rest": 4}, "shares_of_the_lowest_empty_state_percent": {"Co 3d": 65, "Cr 3d": 32, "Ge 4p": 2, "the rest": 1}}, "ground_state": {"method": "r²SCAN", "program": "our DFT code", "energy_above_hull_meV_per_atom": 0, "magnetic_order": "antiferromagnetic"}, "notes_on_the_results": {"notes": ["The remaining notes are on the crystal's structure and ground state.", "Calculated moments can open a gap as narrow as this crystal's in one that is really a metal, as r²SCAN's do in TaSe₂, though a real gap may also be wider."]}, "run_times": {"this_property": ["Our DFT code, r²SCAN single point with density of states (12 atoms, 200 k-points, 1,200-point k-mesh for the density of states, spin-polarised): 3.1 min on 16 vCPUs (Intel Xeon)."]}}